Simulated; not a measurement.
{"formula": "K2CePuO6", "space_group": "Fm-3m", "property": "band gap", "method": {"name": "HSE06, without phonons or spin–orbit coupling", "program": "dft", "known_error": "We have no test on such magnets, and in our tests on four magnetic dioxides of actinides HSE06 missed the measured gap by 0.3 eV on average."}, "notes": ["Whether the gap is direct is judged in the zone of the magnetic cell, which is twice as large as the crystal's primitive cell and folds its bands.", "Spin–orbit coupling, which is left out, splits a partly filled f shell, and may change this gap markedly.", "The remaining notes are on the crystal's structure and ground state.", "A partly filled 5f shell has several states in r²SCAN, and a calculation can end in one that is up to 0.1 eV per atom above the lowest, with another gap and another ranking of the magnetic orders.", "r²SCAN puts the filled 5f levels of plutonium too high and the empty ones too low, so the real gap may be much wider than r²SCAN's, as it was by 1.5 to 2 eV in our tests of three dioxides.", "r²SCAN can choose the wrong magnetic order, or give one to a crystal that really has none."], "caution": "The crystal's structure or ground state is in some doubt; see the notes after the results.", "values": {"band_gap_eV": 2.6, "gap_type": "indirect, but nearly direct", "least_direct_gap_eV": 2.62, "band_gap_with_spin_orbit_eV": null}, "structure": {"cell": {"a": 8.589}, "sites": [["K", "8c", 0.25, 0.25, 0.25], ["Ce", "4a", 0, 0, 0], ["Pu", "4b", 0.5, 0.5, 0.5], ["O", "24e", 0.2601, 0, 0]], "relaxed_in": "r²SCAN", "starting_structure": "a calculated one from the Alexandria database"}, "ground_state": {"method": "r²SCAN", "program": "dft", "energy_above_hull_meV_per_atom": 54, "band_gap_eV": 0.73, "band_gap_with_spin_orbit_eV": 0.59, "magnetic_order": "antiferromagnetic"}, "notes_on_the_results": {"notes": ["HSE06 was started in more than one way, since it can stay in whichever state of an open shell it begins with.", "The run that is given began from a filling of the orbitals that a search in PBEsol+U had found, with a U on the d or f orbitals in its semilocal first stage alone.", "It ends 0.5 meV per atom below the state that HSE06 reaches from r²SCAN's moments alone, on the same structure.", "Its orbitals have less symmetry than the structure, which wasn't relaxed in that state.", "A distortion would probably widen the gap, and an edge may lie at only some of the k-points that the structure makes equivalent.", "Another state of the electrons lies only 0.5 meV per atom above this one in HSE06, and has a gap of about 2.4 eV, so the result hangs on a very small difference in energy.", "HSE06 with spin–orbit coupling isn't set up here for magnets. The change that the coupling makes in r²SCAN would leave a gap of 2.46 eV, but what it does to this partly filled shell there needn't hold in HSE06.", "The remaining notes are on the crystal's structure and ground state.", "The ground state's moments on plutonium are the spins alone, without the orbital moments that spin–orbit coupling brings. The real moments on plutonium, and their order, may be quite different, or they may vanish.", "In its magnetic order, a distortion strains the crystal by up to 0.4%, which is averaged out in the structure that is given."]}, "run_times": {"this_property": ["HSE06 single point with band energies, 3 runs (20 atoms, 25 k-points, spin-polarised): from 2.4 min (bands at 4 k-points) to 6.3 min (bands at 3 k-points) on 16 vCPUs, summing to 14 min.", "PBEsol+U single point, 2 runs (20 atoms, 16 k-points, spin-polarised): 28 to 36 s each on 4 vCPUs (Intel Xeon).", "PBEsol+U search for the lowest filling of the orbitals (20 atoms, 16 k-points, spin-polarised, light settings): 5.3 min on 4 vCPUs (Intel Xeon).", "Together these used 4.1 vCPU-hours."]}}